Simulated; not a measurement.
{"formula": "Li2Ba2ThS5", "space_group": "C2/m", "property": "spin–orbit splittings at the band edges", "method": {"name": "r²SCAN with spin–orbit coupling", "program": "dft", "known_error": "In our tests on 11 semiconductors with no atom heavier than tellurium, r²SCAN's split-off energies were typically 5% under the measured ones (in Carrier and Wei, arXiv:cond-mat/0403409), while its gaps are usually too narrow, and its spin splittings have had only one test against measurement (Sakano et al., arXiv:1205.3005)."}, "notes": ["The bands, and so the gap, were made self-consistent with spin–orbit coupling, with no atom moved.", "The crystal has an inversion, which with time reversal keeps every level twofold, so no band's spins are split.", "Coordinates of k are in the reciprocal axes of the conventional cell.", "The remaining notes are on the crystal's structure and ground state.", "The gap in r²SCAN+rVV10 is typically 20 to 30% too narrow, by our tests."], "values": {"r²SCAN_gap_without_the_coupling_eV": 2.2, "r²SCAN_gap_with_the_coupling_eV": 2.19, "valence_top_at": "Γ", "conduction_bottom_at": "zone-boundary point k = (1, 0, 0)", "valence_split_off_energy_eV": 0.11, "valence_spin_splitting_meV": 0, "valence_spin_splitting_coefficient_α_eV_Å": 0, "conduction_spin_splitting_meV": 0, "conduction_spin_splitting_coefficient_α_eV_Å": 0}, "structure": {"cell": {"a": 13.655, "b": 4.226, "c": 9.674, "beta": 117.62}, "sites": [["Li", "4i", 0.4289, 0, 0.6738], ["Ba", "4i", 0.172, 0, 0.705], ["Th", "2a", 0, 0, 0], ["S", "2d", 0, 0.5, 0.5], ["S", "4i", 0.1552, 0, 0.3075], ["S", "4i", 0.391, 0, 0.0664]], "relaxed_in": "r²SCAN+rVV10", "starting_structure": "a calculated one, made by putting other elements into a structure from the Materials Project or the Crystallography Open Database and relaxing it with the learned potential PET-OMat"}, "ground_state": {"method": "r²SCAN+rVV10", "program": "dft", "energy_above_hull_meV_per_atom": 0, "magnetic_order": "none"}, "notes_on_the_results": {"notes": ["Without the coupling, the valence edge at Γ has three levels within 199 meV. With it, the second pair of levels there lies 129 meV lower than the first, and the third 236 meV lower. That fits one threefold level which the crystal field has split, with a split-off energy of 111 meV, though the levels' orbitals weren't examined.", "Without the coupling, the conduction edge isn't a threefold level that lies clear of the other bands, so it gets no split-off energy."]}, "run_times": {"this_property": ["r²SCAN single point, 2 runs (10 atoms): 7 s (48 k-points) and 18 s (144 k-points) on 4 vCPUs.", "r²SCAN single point with band energies (10 atoms, 48 k-points, bands at 89 k-points): 13 s on 16 vCPUs (Intel Xeon).", "r²SCAN single point with band energies (10 atoms, 48 k-points, bands at 10 k-points): 9 s on 4 vCPUs (Intel Xeon).", "r²SCAN+SOC single point with band energies (10 atoms, 48 k-points, with a search for the band edges over many further k-points): 11 s on 16 vCPUs (Intel Xeon).", "Together these used 8.7 vCPU-minutes."]}}